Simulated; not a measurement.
{"formula": "Ca4NiO6", "space_group": "R-3c", "property": "point defect", "of": {"defect": "interstitial H"}, "method": {"name": "r²SCAN supercell at one k-point, searched from several starting structures in PBEsol, corrected for its size, and set against HSE06's band edges", "program": "VASP 6.6.1, with our DFT code for the band edges and the permittivity, our DFT code for the search for higher spins, and pydefect 0.10.1 for the correction"}, "notes": ["Charges from +1 to −1 were calculated, in a supercell of 88 atoms whose images lie 11.1 Å apart. There, at one mean-value k-point, away from Γ, VASP relaxed eleven defect structures with PBEsol, and then, with r²SCAN, the best at each charge that the defect held. A relaxation stops, often at its first step in the second functional, once it is predicted to gain under 4 meV more in the first or 8 meV in the second, and that gain is counted. One that runs out of steps may have up to 50 meV left. The size correction (after Kumagai and Oba) uses a static permittivity of 15.2 to 16.2 by axis.", "The remaining notes are on the crystal's structure and ground state.", "The gap in r²SCAN is typically 20 to 30% too narrow, by our tests."], "structure": {"cell": {"a": 9.093, "c": 11.075}, "sites": [["Ca", "6a", 0, 0, 0.25], ["Ca", "18e", 0.3714, 0, 0.25], ["Ni", "6b", 0, 0, 0], ["O", "36f", 0.0296, 0.1846, 0.4006]], "relaxed_in": "r²SCAN", "starting_structure": "a guess, made by putting other elements into another crystal's structure, and relaxing or resizing it with learned potentials"}, "values": {"host_band_gap_eV": 3.04, "stable_charges": null, "transition_levels": [{"charges": "+1/0", "above_valence_band_eV": 1.76, "below_conduction_band_eV": 1.28}], "formation_energy_with_fermi_level_at_valence_band_top_eV": {"+1": -0.83, "0": 0.93}, "formation_energy_with_fermi_level_in_mid_gap_eV": 0.69, "growth_for_these_energies": {"chemical_potentials_from_elements_at_0_K_eV": {"H": -1.45}, "in_equilibrium_with": ["solid CaO from the Materials Project", "solid Ca(OH)₂ from the Materials Project", "solid Ca₃Ni₂O₆ (structure by analogy)"]}, "unpaired_electrons": {"+1": 0, "0": 1}, "capture_of_a_carrier": {"charge_before": 0, "captures": "hole", "zero_phonon_line_eV": 1.76, "relaxation_energy_eV": 0.86, "mean_phonon_energy_meV": 55, "huang_rhys_factor": 15.7, "classical_barrier_to_nonradiative_capture_eV": 0.24, "emission_peak_if_radiative_eV": 0.9, "emission_width_at_300_K_eV": 0.57}}, "ground_state": {"method": "r²SCAN", "program": "our DFT code", "energy_above_hull_meV_per_atom": 0, "magnetic_order": "none"}, "notes_on_the_results": {"notes": ["Aligned by the mean electrostatic potential, HSE06's valence-band top lies 0.81 eV below r²SCAN's, and its conduction-band bottom 0.51 eV above r²SCAN's, whose gap is 1.72 eV with the supercell's settings. Unless it is said below, a deep level stays put while those edges move, so its depth changes by that edge's shift.", "It isn't known whether the defect can turn negative.", "At a charge of +1, it has 1 O at 1.06 Å. At a charge of 0, with one unpaired electron and 73% of the atoms' spin on one Ni, it has 1 O at 1.04 Å.", "By these energies the crystal can't form from O₂ at 1000 K and 1 bar (−1.10 eV for O), so the growth that needs the least of that gas is taken, whether or not it is the best. From H₂ gas at 1000 K and 1 bar, whatever else that would form, H⁺ costs −1.56 eV with the Fermi level at the valence-band top.", "Where a closed shell's last filled and first empty orbitals lay close in energy and were at least partly localised, our DFT code relaxed it in r²SCAN both without spin and as a triplet. For the charge of −1, where they lay 0.05 eV apart, the triplet was then relaxed in VASP too, and there it lies 0.25 eV lower than the closed shell once the spread carriers have moved with the band edges (0.76 eV lower before), and so takes its place. No state with opposed spins and no net moment was sought.", "At a charge of 0 the defect can capture a hole from the valence-band top, which frees 1.76 eV. The atoms then move, by 1.7 amu^½ Å in mass-weighted distance, and give 0.86 eV to phonons, so the emission peaks at 0.90 eV. Of that relaxation, 0.24 eV is the correction for the cell's size, mostly for the ions' polarisation beyond it. The motion and its forces are only those within the cell. By the forces that set off that motion, the phonons' mean energy is 55 meV, and so the Huang–Rhys factor is 16. That makes the band 0.51 eV wide at half its height in the cold, and 0.57 eV at 300 K. The two states' parabolas cross 0.24 eV up, which is the classical barrier to capture without light. Any error in HSE06's gap passes into these energies. Stiff modes rule the phonons' mean energy, so the Huang–Rhys factor is a lower bound. The hole is taken from its band's edge, though by this method it first traps itself in this crystal, by perhaps 0.27 eV, which would lower the zero-phonon line by as much. In our tests in GaN, this method's emission peaks were 0.15 to 0.9 eV too low.", "This method gives each carrier all of its band edge's move from r²SCAN to HSE06, or none of it, though a carrier may really take a part. Carriers in a wide orbital are given all of it, which raises the calculated state by 0.5 eV at a charge of −1, and may be too much. So the energy at a charge of −1 turns on that, and isn't settled. That leaves the list of stable charges unsettled.", "These numbers aren't settled, and are only for information. The charges that came out stable are +1 and 0. With the Fermi level at the valence-band top, the formation energy came out at 4.21 eV at a charge of −1.", "Steam and hydrogen's other gaseous compounds are counted only as solids at 0 K, so in a crystal that hydrogen reduces easily the true formation energy is higher. With the Fermi level less than 0.83 eV above the valence-band top its energy is below zero, so it would form until it had pushed the Fermi level back.", "Only its likeliest places were calculated, so a lower one may have been missed. Only the nearest neighbours are listed, so longer bonds may be left out. The host's Ni may turn high-spin beside a defect, which wasn't sought, so lower states may have been missed. In such a compound of Ni, HSE06's gap may be too wide as well as too narrow, and the levels' depths err with it. The edges' error also passes into the formation energies of charged states, and of those with a shallow or localised carrier."], "on_the_method": {"known_error": "This sort of defect wasn't checked systematically, but donors' levels deeper than 0.1 eV were 0.4 eV from measured ones on average, and anion vacancies' 0.6 eV; formation energies were 0.5 eV off for Schottky and Frenkel pairs, nearly all in halides, and a like calculation of neutral oxygen vacancies was 0.8 eV off."}}, "run_times": {"this_property": ["Our DFT code, r²SCAN single point (22 atoms, 32 k-points): 10 s on 4 vCPUs (Intel Xeon).", "Our DFT code, HSE06 single point (22 atoms, 32 k-points): 48 s on 16 vCPUs (Intel Xeon).", "Our DFT code, r²SCAN single point with band energies (22 atoms, 108 k-points, bands at 4 k-points): 24 s on 4 vCPUs (Intel Xeon).", "Our DFT code, r²SCAN DFPT Γ-point phonons, permittivity and Born charges with their ground state (22 atoms, 54 k-points, further k-points of its own for the field's response): 97 s on 16 vCPUs (Intel Xeon).", "pydefect, finite-size charge corrections, 15 runs: 2 to 3 s each on 4 vCPUs, summing to 36 s.", "Our DFT code, r²SCAN relaxation of a supercell's atoms, to compare its spins, 2 runs (89 atoms, 1 k-point): 3.1 min (2 steps) and 25 min (spin-polarised, 10 steps) on 4 vCPUs (Intel Xeon).", "Its runs, timed or not, include those on the perfect crystal, and any on an element, but not those behind its hull of competing phases."]}}